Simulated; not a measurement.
{"formula": "Sc4Au3Ga", "space_group": "R-3m", "property": "electric field gradients and quadrupole couplings", "method": {"name": "r²SCAN", "program": "dft", "known_error": "These runs use's own PAW data, which differ from the ground state's."}, "notes": ["The gradients are for atoms at rest. Vzz is the tensor's principal value of largest size. A coupling is the size of eQVzz/h, for the isotope's tabulated quadrupole moment Q (Stone, IAEA, INDC(NDS)-0833, 2021). A site's number counts its element's sites in the structure's order.", "Spin–orbit coupling is left out, which can move the gradients at and beside Au. In our tests it moved some heavy elements' by next to nothing, and Bi's in Bi₂Se₃ by over half."], "caution": "Some of these results are doubtful; see the notes after them.", "values": {"sites": {"Sc1": {"Vzz_1e21_V_per_m2": -0.4, "asymmetry": 0.0, "isotope": "45Sc", "quadrupole_coupling_size_MHz": 2.13, "highest_NQR_line_MHz": 0.456}, "Sc2": {"Vzz_1e21_V_per_m2": 0.38, "asymmetry": 0.0, "isotope": "45Sc", "quadrupole_coupling_size_MHz": 2.01, "highest_NQR_line_MHz": 0.43}, "Au1": {"Vzz_1e21_V_per_m2": 2.17, "asymmetry": 0.0, "Vzz_axis": "along c (towards a neighbouring Sc)", "isotope": "197Au", "quadrupole_coupling_size_MHz": 28.8, "highest_NQR_line_MHz": 14.4}, "Au2": {"Vzz_1e21_V_per_m2": 2.37, "asymmetry": 0.0, "Vzz_axis": "along c (towards a neighbouring Sc)", "isotope": "197Au", "quadrupole_coupling_size_MHz": 31.3, "highest_NQR_line_MHz": 15.6}, "Ga": {"Vzz_1e21_V_per_m2": -1.6, "asymmetry": 0.0, "isotope": "69Ga", "quadrupole_coupling_size_MHz": 6.62, "highest_NQR_line_MHz": 3.31}}}, "structure": {"cell": {"a": 4.773, "c": 23.452}, "sites": [["Sc", "6c", 0, 0, 0.1235], ["Sc", "6c", 0, 0, 0.3742], ["Au", "3a", 0, 0, 0], ["Au", "6c", 0, 0, 0.244], ["Ga", "3b", 0, 0, 0.5]], "relaxed_in": "r²SCAN", "starting_structure": "a calculated one from the Alexandria database"}, "ground_state": {"method": "r²SCAN", "program": "dft", "energy_above_hull_meV_per_atom": 10, "magnetic_order": "none"}, "notes_on_the_results": {"notes": ["At Au1, a coarser mesh of k-points changes the gradient by 11%.", "By Löwdin's projections in the DFT code, Au1's d orbitals hold 9.59 electrons, and dxy + dx²−y² − (dxz + dyz)/2 − dz² is 0.00, with z along the axis of Vzz; Au2's d orbitals hold 9.58 electrons, and dxy + dx²−y² − (dxz + dyz)/2 − dz² is 0.00, with z along the axis of Vzz. These counts move charge from anions to cations, so they compare only between sites with like neighbours, and to about 0.03 electron. A positive imbalance makes Vzz more positive, but uneven p orbitals, which aren't counted, often outweigh it.", "The gradient at Au1 and Au2 is less sure than the known error says. Those of linear gold(I) were 11 to 38% too small, and those of square-planar gold(III) up to 1.9 mm/s off, most of all where the measured one is near zero.", "At Sc1, Sc2 and Ga, a coarser mesh of k-points may change the gradient by up to a quarter, or by 0.04 × 10²¹ V/m² where it is small."]}, "run_times": {"this_property": ["r²SCAN single point with electric field gradients (8 atoms, 2,916 k-points): 4.1 min on 4 vCPUs (Intel Xeon).", "r²SCAN single point with electric field gradients on a coarser k-mesh as a check (8 atoms, 1,323 k-points): 86 s on 4 vCPUs (Intel Xeon).", "r²SCAN single point (8 atoms, 784 k-points): 23 s on 4 vCPUs (Intel Xeon).", "Together these used 24 vCPU-minutes."]}}